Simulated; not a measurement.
{"formula": "TbPd2Ge2", "space_group": "I4/mmm", "property": "pair of antisites", "of": {"defect": "Ge and Pd on each other's sites", "charge": 0}, "method": {"name": "r²SCAN supercell, relaxed in a fixed cell", "program": "our DFT code", "known_error": "It wasn't checked against measurement; in our tests larger cells changed it by up to 0.52 eV, and may change it by more where the two atoms aren't neighbours or leave their sites."}, "notes": ["Two nearby atoms of unlike elements, from among Ge, Pd and Tb, were exchanged in a supercell of 50 atoms that repeats every 9.5 Å, and all atoms were relaxed in the fixed cell.", "The remaining notes are on the crystal's structure and ground state.", "Tb is calculated as trivalent, with its 4f electrons held in the core, so their moment and levels are left out. Its PAW file is pslibrary's, regenerated with an added f projector that was set by agreement with VASP."], "caution": "The crystal's structure or ground state is in some doubt; see the notes after the results.", "structure": {"cell": {"a": 4.235, "c": 10.141}, "sites": [["Tb", "2a", 0, 0, 0], ["Pd", "4d", 0, 0.5, 0.25], ["Ge", "4e", 0, 0, 0.3807]], "relaxed_in": "r²SCAN", "starting_structure": "a calculated one from the Materials Project"}, "values": {"energy_to_exchange_two_nearby_atoms_eV": 1.59}, "ground_state": {"method": "r²SCAN", "program": "our DFT code", "energy_above_hull_meV_per_atom": 0, "magnetic_order_without_4f_moments": "none"}, "notes_on_the_results": {"notes": ["The cheapest pair that stays exchanged is Ge–Pd (2.50 Å), whose exchange takes 1.59 eV.", "The mean distance to the atoms that were nearest to each site goes from 2.48 to 2.59 Å with Pd on Ge's site (2 Ge and 3 Pd, which end at 2.35 to 2.74 Å) and from 2.50 to 2.54 Å with Ge on Pd's site (1 Pd and 3 Ge, which end at 2.42 to 2.59 Å).", "A learned potential (PET-OMat) gave DFT its first guesses, and found no other low minimum by pushing the atoms around this pair, leaving aside any in which it goes back. Also relaxed: Pd–Tb (5.37 Å) from a pushed guess, 2.28 eV higher; Pd–Tb (5.37 Å) from its first guess, 2.28 eV higher. Pd–Tb (3.30 Å) doesn't count, since on relaxing one of the two atoms goes back to its own site. A further pair was relaxed only with that potential, which puts Ge–Tb (3.23 Å) higher, though it can misrank them.", "The remaining notes are on the crystal's structure and ground state.", "Learned potentials relaxed some other structures of this formula and put them higher, and DFT didn't calculate them, so one may still be lower."]}, "run_times": {"this_property": ["The learned potential PET-OMat, relaxations of a supercell with an antisite pair, 2 runs (50 atoms): 29 s (3 defect positions) and 67 s (1 defect position) on 16 vCPUs.", "Our DFT code, r²SCAN relaxation in a fixed cell, 6 runs (50 atoms, 18 k-points): from 92 s (6 steps) to 3.8 min (17 steps) on 16 vCPUs (Intel Xeon), summing to 14 min.", "Our DFT code, r²SCAN single point, 12 runs: from 46 s (5 atoms, 1,750 k-points) to 8.5 min (50 atoms, 175 k-points) on 16 vCPUs, summing to 39 min.", "Our DFT code, r²SCAN single point (5 atoms, 180 k-points): 12 s on 4 vCPUs (Intel Xeon).", "Together these used 15 vCPU-hours.", "Its runs, timed or not, include those on the perfect crystal."]}}